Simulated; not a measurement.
{"formula": "La7AgMn8O23", "space_group": "Pm", "property": "Bader charges", "method": {"name": "r²SCAN+U (U = 1.7 eV on Mn), with Bader's analysis of the density", "program": "our DFT code", "known_error": "In our tests on over 100 crystals, our DFT code's and VASP's mean charges of an element differed by 0.01 e in the median, and by about 0.3 e at most, in perchlorates, where our DFT code's match a calculation with all the electrons."}, "notes": ["Sites are numbered by element in the order of the structure's list, and are given only where an element's atoms differ by 0.05 e or more.", "A Bader charge is not an oxidation state: in a salt it's usually smaller, and in an alloy it also counts how the atoms share the space.", "Our own script averages the atoms' charges, and gives any maximum of the density on a bond between two like atoms of a non-metal or metalloid to those atoms.", "Electrons between the atoms, as in an electride, count as an atom's unless the density has a maximum there.", "The remaining notes are on the crystal's structure and ground state.", "r²SCAN+U can choose the wrong magnetic order, or give one to a crystal that really has none."], "caution": "The crystal's structure or ground state is in some doubt; see the notes after the results.", "structure": {"cell": {"a": 7.817, "b": 7.838, "c": 7.819, "beta": 90.02}, "sites": [["Ag", "1a", 0, 0, 0], ["La", "1a", 0.0077, 0, 0.4791], ["La", "1a", 0.4755, 0, 0.0035], ["La", "1a", 0.5034, 0, 0.497], ["La", "1b", 0.4744, 0.5, 0.5024], ["La", "1b", 0.4827, 0.5, 0.0108], ["La", "1b", 0.9799, 0.5, 0.0164], ["La", "1b", 0.9861, 0.5, 0.5166], ["Mn", "2c", 0.2377, 0.2467, 0.7575], ["Mn", "2c", 0.2394, 0.2499, 0.2522], ["Mn", "2c", 0.7425, 0.2461, 0.2534], ["Mn", "2c", 0.7426, 0.2543, 0.7567], ["O", "1a", 0.194, 0, 0.7388], ["O", "1a", 0.2763, 0, 0.2755], ["O", "1a", 0.6943, 0, 0.2262], ["O", "1b", 0.2108, 0.5, 0.2366], ["O", "1b", 0.2883, 0.5, 0.766], ["O", "1b", 0.6933, 0.5, 0.6982], ["O", "1b", 0.7755, 0.5, 0.2899], ["O", "2c", 0.224, 0.2692, 0.5062], ["O", "2c", 0.2715, 0.2425, 0.0043], ["O", "2c", 0.4935, 0.2835, 0.2755], ["O", "2c", 0.5034, 0.1896, 0.7445], ["O", "2c", 0.7205, 0.2917, 0.9989], ["O", "2c", 0.7651, 0.1939, 0.5164], ["O", "2c", 0.9839, 0.3032, 0.7685], ["O", "2c", 0.9895, 0.2214, 0.2398]], "relaxed_in": "r²SCAN+U (U = 1.7 eV on Mn)", "starting_structure": "a calculated one from the Open Quantum Materials Database"}, "values": {"mean_charges_e": {"Ag": 0.64, "La": 2.15, "Mn": 1.77, "O": -1.3}, "charges_of_unlike_sites_e": {"Mn1": 1.8, "Mn2": 1.82, "Mn3": 1.8, "Mn4": 1.68, "O1": -1.26, "O2": -1.29, "O3": -1.27, "O4": -1.3, "O5": -1.31, "O6": -1.34, "O7": -1.32, "O8": -1.31, "O9": -1.28, "O10": -1.3, "O11": -1.32, "O12": -1.3, "O13": -1.32, "O14": -1.29, "O15": -1.26}, "mean_basin_volumes_Å3": {"Ag": 19.1, "La": 17.5, "Mn": 8.0, "O": 11.9}}, "ground_state": {"method": "r²SCAN+U", "program": "our DFT code", "energy_above_hull_meV_per_atom": 55, "magnetic_order": "ferromagnetic"}, "notes_on_the_results": {"notes": ["The remaining notes are on the crystal's structure and ground state.", "The crystal comes out as a metal with its U, which suits insulators: a U favours moments, and an order of charges or orbitals that would open a gap can be missed.", "r²SCAN+U can leave a compound of trivalent Mn without a gap, and in another magnetic order, where the real one is an insulating antiferromagnet.", "The search for its ground state included starts in which octahedra of Mn had been given a Jahn–Teller distortion, and the lowest state came from those. Other distortions weren't searched for, so the crystal may be unstable against one.", "Its competing phases had fewer starts in their searches, so one with Mn may have a lower state too, which would raise the energy above the hull."]}, "run_times": {"this_property": ["Our DFT code, r²SCAN+U single point with Bader charges (39 atoms, 200 k-points, spin-polarised): 9.7 min on 16 vCPUs (Intel Xeon)."]}}